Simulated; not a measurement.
{"formula": "C2H3KS3", "space_group": "P2_1/c", "property": "Seebeck coefficient against doping and temperature", "of": {"carriers": "electrons"}, "method": {"name": "Boltzmann equation at a constant relaxation time, on r²SCAN's bands with spin–orbit coupling and without rVV10", "program": "The DFT code and BoltzTraP2 26.3.1", "known_error": "In our only tests with gaps over 1 eV in r²SCAN, on three oxides and TiCoSb, whose gaps reach 2.2 eV, it fell short of all 14 measured coefficients, typically by a third. Our checks add no k-points between the lines that a note describes, so a value can occasionally be off by several times what they show, above all where many bands cross near an edge, as in a supercell."}, "notes": ["Each mass is that of one parabolic band with as many electrons and the same conductivity or Seebeck coefficient.", "While one sign of carrier conducts, the coefficient depends on how the relaxation time changes with energy, and not on its length. The second set of values has scattering in proportion to the density of states, which in doped crystals missed measurements by more, nearly always falling short, and sometimes had the wrong sign.", "The highest power factor is sought among the dopings of 10¹⁷ to 10²¹ per cm³ that give the coefficient the carriers' own sign, and leave the Fermi level within 0.5 eV of the gap.", "Doping only moves the Fermi level in the static crystal's bands, which is crude at 10²¹ per cm³. Phonon drag and polarons are left out, and whether the crystal can be so doped or so heated isn't calculated.", "The remaining notes are on the crystal's structure and ground state.", "The gap in r²SCAN+rVV10 is typically 20 to 30% too narrow, by our tests."], "caution": "Some of these results are doubtful; see the notes after them.", "values": {"net_doping_per_cm3": [1e+18, 1e+19, 1e+20, 1e+21], "seebeck_coefficient_microvolt_per_K": {"300 K": [-706, -507, -309, -111], "600 K": [-750, -551, -352, -151], "900 K": [-773, -574, -375, -174]}, "seebeck_coefficient_with_scattering_by_density_of_states_microvolt_per_K": {"300 K": [-698, -499, -302, -116], "600 K": [-758, -560, -362, -164], "900 K": [-782, -584, -385, -184]}, "seebeck_coefficient_by_axis_microvolt_per_K": {"best conducting": {"300 K": [-712, -514, -315, -116], "600 K": [-750, -552, -353, -148], "900 K": [-769, -570, -371, -168]}, "second": {"300 K": [-697, -498, -300, -103], "600 K": [-745, -547, -348, -148], "900 K": [-767, -569, -370, -168]}, "third": {"300 K": [-695, -497, -299, -110], "600 K": [-800, -602, -405, -226], "900 K": [-871, -673, -475, -285]}}, "conductivity_over_relaxation_time_1e18_per_ohm_m_s": {"300 K": [0.008, 0.08, 0.79, 6.9], "600 K": [0.0062, 0.062, 0.61, 5.5], "900 K": [0.0051, 0.051, 0.5, 4.6]}, "conductivity_over_relaxation_time_by_axis_1e18_per_ohm_m_s": {"best conducting": {"300 K": [0.014, 0.14, 1.4, 12], "600 K": [0.011, 0.11, 1.1, 9.7], "900 K": [0.0089, 0.089, 0.88, 8.0]}, "second": {"300 K": [0.0097, 0.097, 0.95, 7.8], "600 K": [0.0071, 0.071, 0.7, 6.1], "900 K": [0.0057, 0.057, 0.56, 5.1]}, "third": {"300 K": [0.00065, 0.0065, 0.063, 0.51], "600 K": [0.00055, 0.0055, 0.054, 0.52], "900 K": [0.00065, 0.0065, 0.065, 0.69]}}, "fermi_level_above_the_conduction_band_bottom_eV": {"300 K": [-0.16, -0.1, -0.04, 0.04], "600 K": [-0.36, -0.25, -0.12, 0.01], "900 K": [-0.58, -0.4, -0.22, -0.02]}, "conductivity_mass_in_electron_masses": {"300 K": [3.5, 3.5, 3.6, 4.1], "600 K": [4.6, 4.6, 4.6, 5.2], "900 K": [5.6, 5.6, 5.6, 6.2]}, "seebeck_mass_in_electron_masses": {"300 K": [5.2, 5.2, 5.1, 4.1], "600 K": [3.6, 3.6, 3.6, 3.1], "900 K": [2.9, 2.9, 2.9, 2.5]}, "highest_power_factor_over_relaxation_time_1e10_W_per_m_K2_s": {"300 K": 11, "600 K": 13, "900 K": 14}, "doping_at_that_power_factor_per_cm3": {"300 K": 4e+20, "600 K": 6e+20, "900 K": 8e+20}, "seebeck_coefficient_at_that_power_factor_microvolt_per_K": {"300 K": -183, "600 K": -192, "900 K": -194}, "gap_of_these_bands_eV": 2.48}, "structure": {"cell": {"a": 7.552, "b": 6.519, "c": 12.718, "beta": 91.39}, "sites": [["K", "4e", 0.0022, 0.1793, 0.1181], ["C", "4e", 0.2067, 0.1964, 0.3835], ["C", "4e", 0.4541, 0.5388, 0.1656], ["H", "4e", 0.3879, 0.0315, 0.7319], ["H", "4e", 0.4165, 0.0383, 0.5923], ["H", "4e", 0.4216, 0.7014, 0.1603], ["S", "4e", 0.0189, 0.679, 0.1285], ["S", "4e", 0.3122, 0.0096, 0.3078], ["S", "4e", 0.3205, 0.1297, 0.9548]], "relaxed_in": "r²SCAN+rVV10", "starting_structure": "a measured one from the Crystallography Open Database"}, "ground_state": {"method": "r²SCAN+rVV10", "program": "dft", "energy_above_hull_meV_per_atom": 99, "magnetic_order": "none"}, "notes_on_the_results": {"notes": ["The bands have a gap of 2.48 eV, against a gap of 2.49 eV without spin–orbit coupling.", "The sums count the calculated bands' states within 1.2 eV of the band edges, with BoltzTraP2's limit on the Fermi function's argument (fd._FD_XMAX) set to 60. For the second set, our script finds the mean squared velocity at each energy in bins of 0.005 meV, on up to eight randomly shifted k-meshes.", "BoltzTraP2 interpolated the bands from 755 k-points that symmetry leaves distinct, and misses further points near the edges by about 1 meV. The crystal's lattice planes lie up to 12.7 Å apart, so each k-point near a band edge was put on a line of 16 across the zone, at right angles to those planes. As a check, the sums were repeated with lines of half as many, and with a Fourier series that is smoother from one line to the next, each time with other random shifts. That changes the given tables of Seebeck coefficients and conductivities by 4% or less, with a coefficient's size taken as at least 86 μV/K and at most 500.", "The values without an axis are for grains of all orientations side by side. In so low a symmetry the axes are the conductivity's principal ones, which are found anew at each doping and temperature. It can conduct under 5% as well along the third as it does at best, so the coefficient there is of little use."]}, "run_times": {"this_property": ["r²SCAN single point (36 atoms, 18 k-points): 18 s on 4 vCPUs (AMD EPYC).", "r²SCAN single point (36 atoms, 64 k-points): 14 s on 16 vCPUs (AMD EPYC).", "r²SCAN single point with band energies, 2 runs (36 atoms, 18 k-points): 16 s (bands at 34 k-points) and 21 s (bands at 57 k-points) on 16 vCPUs (AMD EPYC).", "r²SCAN+SOC single point with band energies, 3 runs (36 atoms, 18 k-points): from 19 s (bands at 26 k-points) to 66 s (bands at 144 k-points) on 16 vCPUs, summing to 2.1 min.", "r²SCAN+SOC single point with band energies, 3 runs (36 atoms, 18 k-points): from 2.9 min (bands at 204 k-points) to 6.0 min (bands at 203 k-points) on 16 vCPUs (Intel Xeon), summing to 13 min.", "BoltzTraP2, band interpolation and Boltzmann transport, 3 runs (36 atoms, 20 bands): from 23 s (383 irreducible k-points) to 31 s (755 irreducible k-points) on 4 vCPUs (AMD EPYC), summing to 84 s.", "Together these used 4.3 vCPU-hours."]}}